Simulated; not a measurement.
{"step": "CH3CH(CH3)OH* → CH3CH(CH3)O* + H*", "covered_by": "PF3*, 3 in the cell, or 2.9 a nm²", "face": "Ir(111)", "about": "Part of a network of reactions for the thermal atomic layer deposition of Ir on itself. The slab was cut from the crystal at rev-vdW-DF2's lattice (a = 3.859 Å), and is 11.1 Å thick, with its lowest 67% of atoms held. In rev-vdW-DF2's tests of this slab with Cl, CO and an adatom, a finer k-mesh than the energies' moved an energy of adsorption by up to 0.02 eV (1.0%), a wider cell (where the site was the same) by 0.05 eV (2.3%), and more held layers by 0.06 eV (2.9%), where the percentages are of those energies' mean size.", "method": "Plane-wave PAW DFT in our DFT code. rev-vdW-DF2 made the structures and vibrations, from starts that learned potentials proposed, and r²SCAN+rVV10, optB88-vdW and RPBE are single points on those structures. optB88-vdW is close kin to rev-vdW-DF2, so their agreement shows little. RPBE has no dispersion, so it binds large fragments too weakly, to the slab and to each other. A star marks what is adsorbed. Energies are electronic, with no zero-point energy unless they say so. PET-MAD ran with D3 dispersion. The slab is Ir96, with its lowest 64 atoms held, in a cell of 1.03 nm² by 30 Å, with a dipole correction. Its k-mesh is 2×2 shifted for structures and 3×3 shifted for energies, which are extrapolated from a Gaussian smearing of 0.2 eV. Each energy had a search for lower electronic states. rev-vdW-DF2's also tested for a magnet, and the other methods have spin only where it found one. In a bond or a structure the slab's atoms are marked (s) and the layer's (l), and z is from the slab's highest atom under the layer alone. Atoms count as bonded within 1.22 times the sum of their covalent radii plus 0.1 Å, and hollows of different stacking aren't told apart. Wavenumbers are with the slab held still, so by the reduced mass the stretch of a bond to one of its atoms is too low, by up to about half where that atom is much the lighter. The layer is held still too, so the stretch of a heavy atom's bond to one of its light atoms can be several times too low. The layer's copies are spectators, and whatever the equation names is added to them. Every structure has that same count, which stay whole on the slab but are arranged anew, and its energy is taken against the layer alone, as its own search arranged it, which needn't be the lowest way. What is added can squeeze the spectators into the rest of a small cell, which can cost more than on a wide face at this coverage. Only a metal atom that is added, bare or in a complex, may bond to spectators, and not if one of its ligands is their like. Any other bond to one counts as another species, and so as another step. Whether such a layer would form, or last at a process's temperature, isn't tested here. Each reactant and product is at its lowest found, in a cell of its own with the whole layer.", "the_layer_alone_in_rev-vdW-DF2": {"copies_by_their_bonds": {"P to 1 Ir": 3}}, "search": "The learned potential PET-MAD began 18 scans and 40 guesses with the bonds half made, tried tops in 64 further arrangements of the spectators, and refined the lowest. DFT tried 3 of its lowest paths, and a lower one may exist. Moves between sites, of the spectators too, are taken to be faster than the step.", "known_errors": ["Against 15 barriers of small molecules on Ru, Rh, Ir and NiAl, derived from measurements (three are those of functionals that match molecular beams, one of them RPBE), the mean absolute error was 0.41 eV (46% of the mean size) in rev-vdW-DF2, 0.50 (55%) in r²SCAN+rVV10, 0.35 (39%) in optB88-vdW and 0.16 (18%) in RPBE. On average rev-vdW-DF2 put the 7 from the gas 0.56 eV (77%) too low, the 5 splittings on the surface 0.29 eV (31%) too low and the 3 recombinations 0.28 eV (22%) too high. In rev-vdW-DF2, 29 differences between them of over 0.2 eV (0.87 on average) were 58% off, and 86% had the right sign. So rev-vdW-DF2 missed our pass mark (0.2 eV and 25%, with differences under 50% off and 85% right in sign). RPBE met it. Trends between faces are barely tested. No measured case had a halogen, a precursor or a large ligand, or was on Mo or a silicide.", "That check is of clean faces. Among spectators only two values were checked, water's binding among O on Ru and CO's barrier to burning among O on Rh (with 0.44 of a layer, against the measured 0.5), and the mean absolute error was 0.18 eV (20% of the mean size) in rev-vdW-DF2, 0.33 (37%) in r²SCAN+rVV10, 0.18 (21%) in optB88-vdW and 0.27 (30%) in RPBE. These are too few for a pass.", "A lower arrangement may exist. A fragment that is no step's reactant has seldom had such a start.", "Of 161 random states and tops on covered faces, a search twice as long from another seed found one lower by over 0.1 eV for 29 (18%), by 1.12 eV at most, and only a higher one for 25. It found one for 1 of the 2 that had none.", "In 14 random cases with no spin in the narrower cells, VASP's r²SCAN+rVV10 gave the saddles' heights over their two ends within 0.008 eV of this program's on average (1.0% of their mean size), and 0.04 eV at worst."], "outcome": "The top is a saddle that was converged on DFT's forces, with a negative curvature along its mode. DFT relaxations from its two sides gave the structures before and after it. Those could stop at 0.05 eV/Å, so either may be a shelf and no true minimum.", "top_above_the_reactants_eV": {"covered": {"rev-vdW-DF2": 0.74, "r²SCAN+rVV10": 0.78, "optB88-vdW": 0.78, "RPBE": 0.94, "range": "0.20 eV, 25% of their mean size (0.04 eV without RPBE)"}, "clean": {"rev-vdW-DF2": 0.71, "r²SCAN+rVV10": 0.75, "optB88-vdW": 0.75, "RPBE": 0.9}}, "top_above_the_free_molecule_eV": {"covered": {"rev-vdW-DF2": -0.2, "r²SCAN+rVV10": -0.34, "optB88-vdW": -0.3, "RPBE": 1.02, "range": "1.36 eV, 292% of their mean size (0.14 eV without RPBE)", "signs": "differ, but only by RPBE's"}, "clean": {"rev-vdW-DF2": -0.16, "r²SCAN+rVV10": -0.34, "optB88-vdW": -0.16, "RPBE": 0.93}}, "rise_of_the_top_from_the_clean_face_eV": {"rev-vdW-DF2": -0.04, "r²SCAN+rVV10": -0.01, "optB88-vdW": -0.14, "RPBE": 0.09, "range": "0.23 eV, of values near zero (0.13 eV without RPBE)", "signs": "differ, but only by RPBE's"}, "rates": {"about": "By transition-state theory, at kT/h over the highest in free energy of the top and the two sides, with no tunnelling, diffusion or count of equivalent paths. Where two fragments meet, a constant is per site, and is to be multiplied by both coverages. The adsorbate's atoms vibrate harmonically on a rigid slab, with imaginary modes and those under 50 cm⁻¹ raised to that, which understates the entropy of what is loosely bound. They leave out the layer's own vibrations and the entropy of its arrangements. The products apart have no energy here, so no rise to them is counted.", "°C": [200, 300, 400], "forward": {"rev-vdW-DF2_zero_point_change_to_the_top_eV": -0.21, "rev-vdW-DF2_prefactor_over_the_top_at_300_°C_per_s": "1.4e+12", "log10_rate_constant_per_s": {"rev-vdW-DF2": [6.5, 7.5, 8.2], "r²SCAN+rVV10": [6.0, 7.1, 7.9], "optB88-vdW": [6.0, 7.1, 7.9], "RPBE": [4.3, 5.7, 6.7], "range": [2.2, 1.8, 1.5], "range_without_RPBE": [0.5, 0.4, 0.3]}}, "from_the_gas": {"about": "Of an ideal gas that is trapped at every collision, and then either leaves or takes this step, on 15 sites a nm². It assumes a free way to where the path begins, which may be a ready hole in the layer, so the real chance may be orders of magnitude lower.", "collisions_per_site_and_s_at_10_Pa": [10000.0, 9500.0, 8700.0], "log10_chance_per_collision_if_the_way_in_is_free": {"rev-vdW-DF2": [-1.1, -1.6, -1.9], "r²SCAN+rVV10": [-0.1, -0.5, -0.9], "optB88-vdW": [-0.3, -0.8, -1.2], "RPBE": [-14.0, -12.3, -11.0], "range": [13.9, 11.8, 10.1], "range_without_RPBE": [1.0, 1.1, 1.0]}}}, "in_rev-vdW-DF2": {"apart": {"CH3CH(CH3)OH*": "O to 1 Ir", "H*": "H to 1 Ir"}, "along_the_path": {"before": {"eV_against_the_top_on_the_structures_mesh": -0.76, "parting_O11–H12_Å": 0.98, "bonded": "O to 1 Ir"}, "top": {"eV_against_the_top_on_the_structures_mesh": 0.0, "parting_O11–H12_Å": 1.49, "bonded": "O to 1 Ir; H to 1 Ir"}, "after": {"eV_against_the_top_on_the_structures_mesh": -0.4, "parting_O11–H12_Å": 2.77, "bonded": "O to 1 Ir; H to 1 Ir"}}, "at_the_top": {"bonds_to_the_slab_Å": {"O11–Ir(s)": [2.09], "H12–Ir(s)": [1.73]}, "own_bonds_Å": {"C1–C5": 1.52, "C5–C7": 1.52, "C5–O11": 1.44}, "bader_charge_e": -0.15, "bader_charges_e": {"C1": 0.03, "C5": 0.47, "C7": 0.02, "O11": -0.9}, "work_function_eV": {"the_layer_alone": 5.55, "with_it": 5.16}, "wavenumbers_cm-1": "831i 59 77 94 177 207 225 237 289 399 454 550 680 811 886 901 919 1069 1118 1138 1202 1274 1286 1337 1356 1408 1415 1431 1442 2640 2874 2951 2978 3016 3024 3034", "to_the_nearest_spectators_Å": ["H6–F(l) 2.58", "H2–F(l) 2.69", "H8–F(l) 2.78"], "structure_Å": "C1 0.00 0.00 3.91; H2 -0.31 -1.00 3.57; H3 -0.77 0.39 4.58; H4 0.94 -0.10 4.46; C5 0.19 0.94 2.72; H6 -0.77 0.99 2.14; C7 0.58 2.35 3.14; H8 -0.18 2.77 3.81; H9 0.66 3.01 2.26; H10 1.55 2.34 3.65; O11 1.19 0.37 1.87; H12 0.57 -0.85 1.28; Ir(s) 1.29 0.89 -0.15; Ir(s) -0.09 -1.48 -0.19; F(l) -3.14 1.57 2.98; F(l) -2.22 -2.78 2.94; F(l) -2.16 4.52 2.96"}}, "doubts": ["The barrier to getting through the layer from the gas has no estimate here, and may be what limits this step."], "run_times": ["a search for a fragment's layers with the learned potential PET-MAD (128 atoms): 2,328 s on 16 vCPUs (AMD EPYC).", "anneals by molecular dynamics, and relaxations with a learned potential, and not DFT (108 atoms): 124 s on one shared H100.", "relaxations with a learned potential, and not DFT (108 atoms): 2 s on one shared H100.", "rev-vdW-DF2 relaxation of a slab in our DFT code, 5 runs (108 atoms): 72 to 235 s each on 16 vCPUs (AMD EPYC, Intel Xeon).", "rev-vdW-DF2 single point on a slab in our DFT code, with a search for lower electronic states, 4 runs (108 to 120 atoms): 66 to 738 s each on 16 vCPUs (AMD EPYC, Intel Xeon).", "a search for a fragment's poses with the learned potential PET-MAD (108 atoms): 868 s on 16 vCPUs (AMD EPYC).", "a search for a step's saddles with the learned potential PET-MAD, 2 runs (108 to 120 atoms): 791 to 1,322 s each on 16 vCPUs (AMD EPYC, Intel Xeon).", "a search for a fragment's poses among spectators with the learned potential PET-MAD (120 atoms): 1,104 s on 16 vCPUs (Intel Xeon).", "rev-vdW-DF2 search for a saddle and its ends in our DFT code, with the learned potential PET-MAD choosing the steps (120 atoms): 2,709 s on 16 vCPUs (Intel Xeon).", "r²SCAN+rVV10 single point on a slab in our DFT code, with a search for lower electronic states, 2 runs (108 to 120 atoms): 288 to 377 s each on 16 vCPUs (AMD EPYC, Intel Xeon).", "optB88-vdW single point on a slab in our DFT code, with a search for lower electronic states, 2 runs (108 to 120 atoms): 107 to 170 s each on 16 vCPUs (AMD EPYC, Intel Xeon).", "RPBE single point on a slab in our DFT code, with a search for lower electronic states, 2 runs (108 to 120 atoms): 60 to 82 s each on 16 vCPUs (AMD EPYC, Intel Xeon).", "rev-vdW-DF2 force constants of an adsorbate by finite differences in our DFT code, 2 runs (120 atoms): 1,111 to 3,698 s each on 16 vCPUs (AMD EPYC, Intel Xeon)."]}